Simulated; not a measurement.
{"material": "amorphous Sb₅₃Te₂₈S₁₉", "family": "selector and phase-change alloys", "design": {"base": "Sb", "second": "Te", "second_percent": 28, "third": "S", "third_percent": 19, "fourth": null, "fourth_percent": 0}, "nominal_atomic_percent": {"S": 19.0, "Sb": 53.0, "Te": 28.0}, "method": "A learned potential (a NEP) cooled 6 melts of about 100 atoms (starting temperature 1200 K) at 0.7 to 2.1 K/ps, under 0.3 GPa, and another, PET-MAD, annealed them. r²SCAN+rVV10 then relaxed each glass's atoms and volume at 0 K. The melts were cooled under a load, which was chosen to bring six trial glasses near their measured densities. So fast a quench leaves more disorder than a real glass has, and the composition may really crystallise or unmix. VASP then calculated the cells in r²SCAN+rVV10 at one k-point, without spin. A cell counts as relaxed if no force is over 0.15 eV/Å. A learned potential proposes how the ions follow a strain or a field, and directions in which it slides are pinned. That can leave one cell's modulus a fifth too high. The moduli are Voigt's averages, an upper bound. Neighbours are counted within 0.4 Å of the sum of their covalent radii but not across four-membered rings, and their means are over the atoms. The mean bond length averages each kind of bond's median. The formation energy is from the elements' crystals and molecules, whose runs had their own cutoff and k-meshes, with no correction. The electrons' responses are plain r²SCAN's. The spectrum is of independent electrons on a finer mesh, with the empty bands raised by HSE06's shift. Tauc's line is fitted where α is 100,000 to 400,000 per cm. The index is at 1550 nm, from that spectrum alone. The index leaves out the defects' absorption, below the Tauc gap or under 0.25 eV in r²SCAN. A nearly gapless cell's index can be a fifth from the others'.", "check_against_measurements": {"summary": "Against measurements on chalcogenide films and glasses, this method's mean error, and its root-mean-square error in a change, were: density 3% low and 4% (32 cases, and 1 with no value); Young's modulus 14% low and 20% (32 cases); index 7% high and 11% (18 cases); dielectric constant κ 4% high and 24% (8 cases, and 2 with no value); Tauc gap 22% low and 29% (27 cases). Over amorphous materials of all sorts, they were 1% high and 2% for 50 bond lengths, and 1% high and 13% for 53 coordination numbers. Between like materials the Tauc gap did no better than predicting no change. There were too few cases to judge dielectric constant κ. No formation energy or thermal conductivity was compared.", "properties": {"density": {"bar": "met", "least_change_taken_as_resolved": "10%"}, "Young's modulus": {"bar": "missed, with an error in a change of 20%, against a bar of 13% and 44% for predicting no change", "least_change_taken_as_resolved": "22%"}, "refractive index": {"bar": "missed, with an error in a change of 11%, against a bar of 3.5% and 22% for predicting no change", "least_change_taken_as_resolved": "13%"}, "mean bond length": {"bar": "missed, with an error in a change of 2.7% among films, against a bar of 2% and 22% for predicting no change", "least_change_taken_as_resolved": "4%"}, "mean coordination number": {"bar": "missed, with an error in a change of 13% (15% among films), against a bar of 10% and 69% for predicting no change", "least_change_taken_as_resolved": "17%"}}, "failed": {"Tauc gap, between like materials": "an error in a change of 29%, against a bar of 9% and 24% for predicting no change"}}, "remarks": ["Tauc's line is fitted to the cells' mean r²SCAN spectrum of independent electrons, raised by that much, where α is 100,000 to 400,000 cm⁻¹."], "caution": "Some of these results are doubtful; see the notes after them.", "density_g_per_cm3": {"mean": 5.479, "standard_error": 0.015, "cells": 6}, "youngs_modulus_gpa": {"mean": 22.898, "standard_error": 0.841, "cells": 6}, "refractive_index": {"mean": 4.759, "standard_error": 0.036, "cells": 4}, "tauc_gap_ev": {"mean": 0.6, "standard_error": 0.029, "cells": 4}, "mean_coordination": {"mean": 2.66, "standard_error": 0.025, "cells": 6}, "mean_bond_length_angstrom": {"mean": 2.783, "standard_error": 0.004, "cells": 6}, "formation_energy_ev_per_atom": {"mean": -0.025, "standard_error": 0.002, "cells": 6}, "reuss_lower_bound_on_youngs_modulus_gpa": 20.115, "neighbours": {"S": {"Sb": {"number": 2.053, "median_distance_angstrom": 2.495}}, "Sb": {"S": {"number": 0.736, "median_distance_angstrom": 2.495}, "Sb": {"number": 1.277, "median_distance_angstrom": 2.932}, "Te": {"number": 1.132, "median_distance_angstrom": 2.886}}, "Te": {"Sb": {"number": 2.143, "median_distance_angstrom": 2.886}}}, "spectrum": {"note": "Near and below the gap it includes the defect states that so fast a quench leaves.", "photon_energy_ev": [0.1, 0.6, 1.1, 1.6, 2.1, 2.6, 3.1, 3.6], "epsilon_2": [0.0, 3.795, 8.888, 15.162, 18.877, 19.859, 18.366, 15.632]}, "notes_on_the_results": {"remarks": ["2 of the 6 melts showed Bragg peaks at first, and ended amorphous only when cooled again, faster.", "Cell 1 gave no response to a field. Its Born charges missed their sum rule by over 0.1 e an atom, as a stalled run's can, and it is left out.", "Cell 3 gave no response to a field. Its Born charges missed their sum rule by over 0.1 e an atom, as a stalled run's can, and it is left out.", "Cell 4 gave no response to a field. Its Born charges missed their sum rule by over 0.1 e an atom, as a stalled run's can, and it is left out.", "Cell 2's response to a field is kept, but is doubtful. Its gap in r²SCAN is under 0.25 eV on the spectrum's finer mesh, and defect levels often inflate such a cell's ε∞, which here is 21.5.", "HSE06's highest filled and lowest empty levels at Γ, which may be a defect's, lie 1.02, 0.68, 0.53, 0.83 eV apart in the cells. It puts the six levels on each side of the gap 0.27 eV further apart, on average, than r²SCAN does.", "The cells' own indices are 4.708, 4.744, 4.742, 4.860, and those cells' mean density is 5.481 g/cm³.", "These cells' mean spectrum absorbs at the index's wavelength (α is about 40,000 cm⁻¹), so that figure is the real part."]}, "run_times": ["melt and quench on a learned NEP in LAMMPS, and an anneal on PET-MAD-S 1.6, 6 runs (99 to 101 atoms): 729 to 1,407 s each on 4 vCPUs (AMD EPYC, Intel Xeon).", "r²SCAN+rVV10 relaxation in VASP, 6 runs (99 to 101 atoms): 820 to 2,787 s each on 16 vCPUs (AMD EPYC, Intel Xeon).", "r²SCAN response to a field in VASP, 4 runs (99 to 101 atoms): 3,903 to 11,432 s each on 16 vCPUs (AMD EPYC).", "r²SCAN+rVV10 elastic constants in VASP, 6 runs (99 to 101 atoms): 856 to 1,545 s each on 16 vCPUs (AMD EPYC, Intel Xeon).", "HSE06 levels in VASP, 4 runs (99 to 101 atoms): 214 to 244 s each on 16 vCPUs (AMD EPYC, Intel Xeon).", "r²SCAN optical spectrum in VASP, 4 runs (99 to 101 atoms): 563 to 846 s each on 16 vCPUs (AMD EPYC).", "r²SCAN+rVV10 force constants in VASP (101 atoms): 772 s on 16 vCPUs (Intel Xeon)."]}